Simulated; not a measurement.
{"formula": "LaBi", "space_group": "Fm-3m", "property": "surface energy and work function", "of": {"face": "(1 1 1)", "termination": "half a plane of La, with Bi at 1.91 Å beneath it as cut"}, "method": {"name": "r²SCAN+rVV10 on a slab", "program": "dft", "known_error": "In our r²SCAN tests, work functions were 0.2 eV too low on average and up to 0.7 (37 faces of 16 crystals), and five elements' mean surface energies within 21% of measurement; compounds' are untested."}, "notes": ["The surface stress is rough: in our test on one face of a metal, it went from 0.8 to 1.9 N/m with the mesh and the thickness.", "The cut leaves half of one plane on each side, and a face that ends in a whole plane can have very different values.", "The cut breaks 15.8 La–Bi (3.31 Å) bonds per nm², for the two new faces together.", "The slab is bare and stoichiometric. A learned potential (PET-OMat) chose its cut and starting positions, from which r²SCAN+rVV10 relaxed it. A reconstruction may have been missed, and no other thickness was tried.", "The values leave out spin–orbit coupling."], "values": {"surface_energy_J_per_m2": 1.33, "work_function_eV": 2.0, "tensile_surface_stress_averaged_over_directions_N_per_m": -0.3, "outer_atoms_move_out_from_slab_middle_A": {"La": -0.44}}, "structure": {"cell": {"a": 6.626}, "sites": [["La", "4a", 0, 0, 0], ["Bi", "4b", 0.5, 0.5, 0.5]], "relaxed_in": "r²SCAN+rVV10", "starting_structure": "a calculated one from the Materials Project", "slab": {"atoms": 16, "thickness_A": 15.3, "surface_cell": {"a": 4.68, "b": 8.11, "gamma": 90.0}}}, "ground_state": {"method": "r²SCAN+rVV10", "program": "dft", "energy_above_hull_meV_per_atom": 0, "magnetic_order": "none"}, "notes_on_the_results": {"notes": ["Another cut of this face gives 1.37 J/m².", "The remaining notes are on the crystal's structure and ground state.", "Spin–orbit coupling takes the ground state's density of states at the Fermi level from 0.08 to 0.16 per eV per atom."]}, "run_times": {"this_property": ["The learned potential PET-OMat, first guess at the structure, which DFT may not use (2 atoms): 8 s on 4 vCPUs (AMD EPYC).", "The learned potential PET-OMat, screening and relaxations of candidate slabs, 3 runs (at most 112 atoms): from 23 s to 34 s (both of those: 1 face) on 16 vCPUs, summing to 85 s.", "r²SCAN+rVV10 relaxation in a fixed cell, 5 runs (cell with vacuum): from 12 s (10 atoms, 64 k-points, 4 steps) to 51 s (28 atoms, 24 k-points, 4 steps) on 16 vCPUs (AMD EPYC), summing to 2.4 min.", "r²SCAN+rVV10 single point, 5 runs: from 33 s (2 atoms, 2,880 k-points) to 79 s (4 atoms, 1,512 k-points) on 4 vCPUs (AMD EPYC), summing to 4.1 min.", "r²SCAN+rVV10 single point, 4 runs (cell with vacuum): from 21 s (14 atoms, 108 k-points) to 58 s (28 atoms, 54 k-points) on 16 vCPUs (AMD EPYC), summing to 2.2 min.", "r²SCAN+rVV10 single point with band energies, 2 runs (cell with vacuum): 41 s (16 atoms, 84 k-points, bands at 22 k-points) and 78 s (28 atoms, 54 k-points, bands at 14 k-points) on 16 vCPUs (AMD EPYC).", "Together these used 2.4 vCPU-hours.", "These runs were for 5 cuts of its faces together."]}}